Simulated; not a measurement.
{"material": "amorphous SiO₂/largely crystalline HfO₂ with an oxide layer of 75% P and 25% Ge", "family": "dipole layers between amorphous silica and largely crystalline hafnia", "design": {"dopant": "P", "codopant": "Ge", "share": 25}, "added_cations_1e14_per_cm2": {"Ge": 1.81, "P": 5.44}, "method": "Learned potentials made this structure. NEP89 quenched the two films, and PET-MAD relaxed them, and then, with every mass set to 25 u, melted the middle of the stack at 5000 K, held it at 3200 K for 4.5 ps, cooled it to 1400 K in 9 ps and then to 100 K, and relaxed it. r²SCAN at 500 eV (PAW, Γ point, dipole correction) then relaxed it for up to 12 steps, towards 0.12 eV/Å. Atoms tagged 0 stayed where the potentials put them, and those tagged 2 moved as one body. The undoped stacks' and crystalline oxides' values were calculated beforehand in the DFT code, with the same PAW files. A threshold shift is the vacuum step of a blank, which is the same stack with a layer of HfO₂, less this stack's. In trials with P alone, no chain of bonds joined the silica to the hafnia in 3 of 16 cells. The shift of such a cell is that of two separate faces with the oxide between them, and not of a bonded gate stack.", "check_against_measurements": "This method missed its check: for six elements, differences between mean shifts were 0.32 V off, where 0.25 was allowed and predicting no change gives 0.44. That supports a large change's direction, and not its size. The other quantities are unchecked. No measured shift was compared for Ge. No measured shift was compared for P.", "limits": "There is no silicon channel, gate metal or fixed charge, and the layer was put at the interface by hand. The potentials have no explicit long-range electrostatics. PET-MAD's energies favour large dipoles more than r²SCAN's do, so it probably exaggerates differences between layers. The slab's free faces can set its gap. The melt's height is fixed by an assumed volume for each oxide, which the added thickness mostly repeats.", "note": "This is one small glass. Its step scatters from glass to glass by 0.6 to 1.2 V, depending on the layer, so only the mean of many is a prediction. A state's shares are as the DFT code divides it among the atoms, and another division would give other shares.", "zero_of_the_shifts": "The blank only adds HfO₂ to HfO₂, which should shift nothing, yet its vacuum step lies 0.26 ± 0.05 V from that of the stack with no layer, for an unknown cause. So the zero of these shifts is unsure by about that much, and those from the blank were mostly more negative than the measured ones. This layer's mean shift is negative from the blank and positive from the stack with no layer, so the calculation doesn't show which way it moves a threshold.", "threshold_shift_of_all_cells_V": {"mean": -0.185, "standard_error": 0.107, "cells": 119, "mean_from_the_stack_with_no_layer": 0.08}, "r2SCAN": {"vacuum_step_hafnia_less_silica_eV": -0.453, "slab_gap_eV": 4.159, "highest_filled_state_shares": {"O": 0.96, "Si": 0.0, "Hf": 0.04, "P": 0.0, "Ge": 0.0}, "lowest_empty_state_shares": {"O": 0.41, "Si": 0.0, "Hf": 0.59, "P": 0.0, "Ge": 0.0}, "threshold_shift_V": -0.692, "largest_force_left_eV_per_angstrom": 0.1, "dopants": {"Ge": {"effective_coordination_number": 3.95, "oxygen_bond_angstrom": 1.756, "share_of_its_oxygens_on_Si": 0.12, "share_of_its_oxygens_on_Hf": 0.62}, "P": {"effective_coordination_number": 3.87, "oxygen_bond_angstrom": 1.537, "share_of_its_oxygens_on_Si": 0.42, "share_of_its_oxygens_on_Hf": 0.38}}, "Si_O_Si_bridges": 42, "oxygens_on_one_Si": 12, "O_O_bonds": 0}, "structure_from_the_learned_potentials": {"cell_angstrom": [10.5, 10.5, 30.0], "elements": "O O O O O O O O O Si O O Si Si O Si Si Si O O O O O O O Si O O O O O Si O O O O O O O O O O Si Si Si O Si O O O Si O O O Si Si O O Si Si Si O Si O Si Si O O Si O Si Si O Hf O O Hf Hf Hf O O Hf Hf O O O O Hf O O O O Hf Hf Hf Hf Hf O O O O Hf Hf O O O Hf O Hf O O O Hf Hf O O Hf O O Hf O Hf O O O Hf Hf O O O O O O Hf O O O O O O O O O O O P O P O O O O O P P O P Ge O O O P O O O O O O O O Ge", "tags": "011011101101010001010010001001110010000111001101111111010001000001001111211122121221111211221111112221122222122211212222221212211111221222121111111111111111111111111111111", "positions_angstrom": [[2.528, 2.356, 7.766], [3.285, 4.784, 13.318], [9.52, 0.405, 10.74], [9.384, 2.866, 5.493], [3.968, 1.789, 10.122], [1.204, 4.781, 11.855], [1.486, 0.252, 14.362], [5.701, 1.542, 8.151], [6.459, 2.206, 10.59], [2.243, 8.267, 9.739], [9.777, 0.232, 5.763], [1.825, 7.042, 10.722], [1.121, 2.605, 8.54], [2.552, 10.108, 13.353], [4.651, 5.591, 5.224], [5.046, 5.304, 8.378], [5.757, 1.38, 6.539], [9.95, 9.654, 9.765], [10.267, 6.33, 7.579], [2.643, 0.275, 11.876], [6.161, 8.542, 7.881], [0.676, 4.146, 8.384], [5.65, 0.081, 16.175], [8.3, 8.687, 6.212], [2.06, 7.514, 8.364], [2.782, 2.344, 6.148], [3.92, 10.343, 14.258], [6.246, 7.569, 5.438], [6.214, 5.723, 7.346], [9.066, 8.41, 10.335], [1.07, 9.413, 9.877], [0.553, 6.107, 11.121], [2.756, 3.814, 5.46], [6.211, 10.37, 6.064], [8.027, 1.927, 12.451], [10.495, 1.789, 7.699], [9.468, 9.701, 8.218], [2.093, 6.323, 6.054], [4.251, 1.66, 5.926], [3.795, 8.835, 9.668], [1.36, 1.984, 10.025], [6.311, 8.565, 10.429], [6.706, 8.83, 6.384], [8.045, 3.649, 6.08], [4.306, 0.743, 15.535], [5.691, 3.169, 12.992], [3.29, 5.213, 6.042], [9.65, 0.416, 13.475], [2.091, 8.54, 13.114], [4.934, 6.599, 9.319], [6.913, 2.962, 11.933], [5.474, 3.955, 9.118], [7.747, 9.684, 12.22], [8.025, 5.452, 13.97], [1.117, 7.121, 7.093], [8.718, 0.497, 12.18], [1.428, 1.684, 5.499], [7.371, 4.934, 5.252], [9.78, 4.975, 8.345], [2.635, 1.657, 10.999], [6.162, 5.963, 5.741], [6.855, 2.518, 6.103], [9.676, 9.382, 6.647], [8.59, 4.231, 7.52], [10.389, 1.69, 6.067], [5.282, 8.174, 9.251], [3.717, 4.89, 7.572], [0.492, 8.458, 6.402], [7.702, 8.414, 11.214], [9.936, 5.585, 10.001], [5.322, 2.397, 9.468], [10.481, 10.206, 14.633], [3.502, 9.032, 24.776], [5.254, 4.266, 20.655], [3.188, 0.238, 20.808], [10.062, 9.469, 18.915], [1.753, 2.631, 24.346], [1.754, 7.88, 24.344], [1.292, 4.974, 17.722], [7.005, 6.591, 24.713], [3.932, 2.684, 20.473], [3.502, 5.216, 23.246], [5.253, 7.879, 24.345], [0.132, 10.217, 21.219], [1.838, 7.941, 20.465], [7.591, 3.861, 16.905], [6.913, 9.234, 17.921], [0.006, 10.466, 23.245], [8.896, 4.012, 19.058], [6.881, 10.364, 21.12], [0.001, 3.781, 24.77], [5.252, 9.346, 22.957], [8.825, 9.786, 20.554], [5.993, 5.145, 17.186], [8.603, 2.87, 20.881], [9.799, 0.724, 17.921], [1.718, 6.041, 20.538], [0.202, 6.259, 18.944], [0.004, 6.592, 24.712], [3.504, 1.341, 24.719], [1.754, 4.095, 22.954], [6.402, 7.626, 18.991], [1.64, 9.676, 19.687], [8.755, 9.35, 22.953], [1.755, 1.369, 22.764], [8.756, 6.621, 22.758], [8.753, 2.629, 24.339], [0.004, 9.033, 24.77], [1.809, 2.248, 20.549], [7.0, 3.78, 24.766], [5.25, 1.367, 22.758], [7.004, 1.34, 24.709], [8.93, 6.032, 19.892], [5.191, 1.01, 20.565], [5.253, 6.618, 22.761], [3.363, 1.254, 16.848], [5.251, 2.63, 24.34], [8.752, 4.098, 22.951], [8.759, 1.37, 22.757], [0.002, 5.215, 23.244], [1.756, 6.617, 22.761], [7.003, 10.464, 23.244], [6.498, 2.574, 20.621], [3.503, 3.782, 24.772], [5.119, 7.177, 17.273], [7.002, 5.215, 23.244], [3.503, 10.464, 23.25], [10.392, 5.409, 21.201], [4.751, 3.381, 17.498], [2.648, 9.067, 18.0], [3.501, 5.238, 21.164], [4.364, 2.391, 15.169], [1.756, 9.344, 22.952], [8.754, 7.882, 24.341], [2.722, 6.215, 18.375], [3.503, 6.59, 24.716], [0.003, 1.34, 24.716], [5.251, 4.096, 22.95], [8.063, 7.865, 20.222], [7.004, 9.031, 24.77], [1.145, 1.156, 19.007], [0.018, 2.732, 21.171], [8.758, 1.178, 19.725], [7.331, 4.941, 21.059], [9.893, 4.981, 16.897], [7.358, 5.697, 12.692], [3.492, 4.603, 10.767], [3.696, 2.804, 16.582], [7.802, 6.952, 11.907], [7.528, 4.476, 11.666], [7.601, 6.217, 18.188], [5.193, 5.002, 15.374], [9.838, 2.625, 17.237], [0.916, 7.574, 13.694], [2.691, 4.296, 11.953], [5.797, 5.911, 12.792], [9.004, 3.878, 17.457], [3.671, 7.688, 18.247], [2.45, 3.655, 16.504], [2.538, 2.751, 12.212], [1.642, 3.985, 19.362], [6.498, 0.153, 17.518], [10.406, 8.591, 14.318], [7.746, 0.93, 17.253], [4.625, 8.1, 19.686], [5.424, 5.4, 19.107], [1.429, 6.586, 14.639], [5.556, 0.688, 18.594], [10.11, 10.47, 16.136], [0.089, 7.008, 12.46], [5.001, 4.624, 13.726]]}, "structure_after_r2SCAN": {"cell_angstrom": [10.5, 10.5, 30.0], "elements": "O O O O O O O O O Si O O Si Si O Si Si Si O O O O O O O Si O O O O O Si O O O O O O O O O O Si Si Si O Si O O O Si O O O Si Si O O Si Si Si O Si O Si Si O O Si O Si Si O Hf O O Hf Hf Hf O O Hf Hf O O O O Hf O O O O Hf Hf Hf Hf Hf O O O O Hf Hf O O O Hf O Hf O O O Hf Hf O O Hf O O Hf O Hf O O O Hf Hf O O O O O O Hf O O O O O O O O O O O P O P O O O O O P P O P Ge O O O P O O O O O O O O Ge", "tags": "011011101101010001010010001001110010000111001101111111010001000001001111211122121221111211221111112221122222122211212222221212211111221222121111111111111111111111111111111", "positions_angstrom": [[2.528, 2.356, 7.766], [3.168, 4.816, 13.075], [9.505, 0.427, 10.727], [9.384, 2.866, 5.493], [4.009, 1.715, 10.131], [1.064, 4.634, 11.728], [1.414, 0.118, 14.211], [5.701, 1.542, 8.151], [6.51, 2.233, 10.55], [2.195, 8.214, 9.765], [9.777, 0.232, 5.763], [1.743, 6.937, 10.673], [1.121, 2.605, 8.54], [2.463, 9.942, 13.211], [4.651, 5.591, 5.224], [5.046, 5.304, 8.378], [5.757, 1.38, 6.539], [9.906, 9.649, 9.778], [10.267, 6.33, 7.579], [2.6, 0.16, 11.766], [6.161, 8.542, 7.881], [0.676, 4.146, 8.384], [5.436, -0.163, 16.029], [8.3, 8.687, 6.212], [2.06, 7.514, 8.364], [2.782, 2.344, 6.148], [3.828, 10.086, 14.099], [6.246, 7.569, 5.438], [6.214, 5.723, 7.346], [8.989, 8.435, 10.358], [1.011, 9.344, 9.91], [0.462, 6.014, 11.061], [2.756, 3.814, 5.46], [6.211, 10.37, 6.064], [8.061, 2.033, 12.421], [10.495, 1.789, 7.699], [9.468, 9.701, 8.218], [2.093, 6.323, 6.054], [4.251, 1.66, 5.926], [3.748, 8.792, 9.69], [1.364, 1.916, 9.987], [6.248, 8.583, 10.427], [6.706, 8.83, 6.384], [8.045, 3.649, 6.08], [4.117, 0.516, 15.379], [5.617, 3.173, 12.874], [3.29, 5.213, 6.042], [9.557, 0.418, 13.46], [1.964, 8.391, 12.968], [4.929, 6.593, 9.321], [6.909, 3.02, 11.896], [5.463, 3.958, 9.13], [7.638, 9.801, 12.164], [7.794, 5.502, 14.022], [1.117, 7.121, 7.093], [8.672, 0.564, 12.149], [1.428, 1.684, 5.499], [7.371, 4.934, 5.252], [9.78, 4.975, 8.345], [2.639, 1.57, 10.951], [6.162, 5.963, 5.741], [6.855, 2.518, 6.103], [9.676, 9.382, 6.647], [8.59, 4.231, 7.52], [10.389, 1.69, 6.067], [5.247, 8.174, 9.245], [3.717, 4.89, 7.572], [0.492, 8.458, 6.402], [7.624, 8.477, 11.235], [9.815, 5.548, 9.959], [5.329, 2.391, 9.468], [10.408, 10.114, 14.533], [3.119, 8.625, 24.599], [4.887, 3.918, 20.484], [2.828, -0.121, 20.648], [9.71, 9.181, 18.716], [1.37, 2.225, 24.169], [1.371, 7.474, 24.166], [0.924, 4.655, 17.552], [6.622, 6.184, 24.535], [3.584, 2.335, 20.282], [3.119, 4.81, 23.068], [4.87, 7.473, 24.167], [-0.238, 9.83, 21.044], [1.485, 7.573, 20.261], [7.25, 3.565, 16.718], [6.61, 8.985, 17.839], [-0.376, 10.06, 23.068], [8.51, 3.722, 18.885], [6.499, 9.988, 20.93], [-0.382, 3.375, 24.592], [4.869, 8.94, 22.779], [8.461, 9.473, 20.347], [5.672, 4.89, 17.055], [8.24, 2.547, 20.716], [9.539, 0.48, 17.797], [1.348, 5.67, 20.384], [-0.157, 5.911, 18.792], [-0.379, 6.186, 24.535], [3.122, 0.935, 24.541], [1.371, 3.689, 22.777], [6.048, 7.354, 18.864], [1.294, 9.327, 19.536], [8.373, 8.944, 22.775], [1.372, 0.962, 22.587], [8.374, 6.215, 22.581], [8.37, 2.223, 24.162], [-0.379, 8.627, 24.593], [1.466, 1.933, 20.41], [6.618, 3.373, 24.588], [4.867, 0.961, 22.581], [6.622, 0.934, 24.532], [8.569, 5.712, 19.758], [4.837, 0.66, 20.402], [4.87, 6.212, 22.584], [3.11, 0.989, 16.648], [4.869, 2.224, 24.162], [8.37, 3.692, 22.774], [8.376, 0.964, 22.579], [-0.38, 4.809, 23.067], [1.373, 6.211, 22.584], [6.621, 10.057, 23.066], [6.141, 2.226, 20.525], [3.12, 3.376, 24.595], [4.786, 6.913, 17.144], [6.619, 4.809, 23.067], [3.12, 10.058, 23.072], [10.018, 5.047, 21.033], [4.411, 3.148, 17.3], [2.297, 8.761, 17.84], [3.122, 4.85, 20.994], [4.111, 2.154, 14.974], [1.373, 8.938, 22.775], [8.372, 7.476, 24.163], [2.367, 5.891, 18.163], [3.12, 6.184, 24.539], [-0.379, 0.934, 24.539], [4.868, 3.69, 22.772], [7.732, 7.547, 20.058], [6.621, 8.625, 24.592], [0.826, 0.843, 18.879], [-0.342, 2.391, 21.017], [8.406, 0.872, 19.562], [6.971, 4.607, 20.881], [9.516, 4.733, 16.715], [7.222, 5.76, 12.705], [3.275, 4.429, 10.533], [3.385, 2.549, 16.37], [7.697, 7.05, 11.996], [7.486, 4.561, 11.674], [7.23, 5.936, 18.04], [4.904, 4.849, 15.227], [9.553, 2.398, 17.107], [0.787, 7.468, 13.602], [2.562, 4.187, 11.789], [5.655, 5.932, 12.69], [8.654, 3.615, 17.286], [3.31, 7.376, 18.094], [2.114, 3.353, 16.279], [2.499, 2.662, 12.166], [1.288, 3.663, 19.194], [6.254, -0.096, 17.381], [10.276, 8.517, 14.143], [7.528, 0.622, 17.064], [4.258, 7.812, 19.535], [5.06, 5.092, 18.964], [1.289, 6.5, 14.57], [5.317, 0.502, 18.421], [10.069, 10.298, 16.044], [-0.037, 6.865, 12.388], [4.852, 4.606, 13.565]]}, "run_times": ["melt and quench of 2 cells with the learned potential PET-MAD, 64 runs (171 atoms): 2,592 to 8,457 s each on 4 vCPUs (AMD EPYC, Intel Xeon).", "r²SCAN relaxation, 127 runs (171 atoms): 116 to 1,870 s each on 16 vCPUs (AMD EPYC, Intel Xeon).", "HSE06 single point, 4 runs (171 atoms): 499 to 594 s each on 16 vCPUs (AMD EPYC)."]}